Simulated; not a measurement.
{"formula": "Li2CmMo4PoO16", "space_group": "P-4", "property": "relaxed structure and formation energy", "method": {"name": "r²SCAN", "program": "dft", "known_error": "On compounds of Pa to Cm in our tests, with or without rVV10, it missed over 50 measured formation enthalpies by 0.07 to 0.08 eV per atom and 147 volumes by 2.2% on average."}, "notes": ["DFT took every step of the relaxation. No distortion of lower symmetry was looked for, except any that an order of spins or orbitals brings, so the crystal may be unstable against one.", "The values with spin–orbit coupling rest on a further run, with no atom moved and the spins started along c. All the others leave it out. With Pa to Cm we haven't tested the coupling's effect on the formation energy against measurement, and it can differ much between functionals and between programs.", "The hull is built from a list of measured and predicted phases of these elements, in the same method. Most of those were relaxed by a learned potential and then loosely by DFT, which in a few left the potential's cell as it was.", "In our tests the cohesive energies of 22 transition metals missed by 0.4 eV per atom on average, and a compound carries its elements' errors in proportion.", "In our tests the cohesive energies of Th to Cm missed by up to 1 eV per atom.", "Without spin–orbit coupling, which lowers free atoms of Tl, Pb, Bi and Po, the cohesive energy is too high.", "The density takes Po's mass number as 209.", "The density takes Cm's mass number as 247.", "A label such as Mo1 counts that element's sites, in the structure's order.", "Nearly all the compounds of Cm and Po from which the hull is built are copies of like elements' compounds, so a missing competing phase is likelier than usual.", "Its band edges weren't searched for again with spin–orbit coupling, so its gap with that may be too wide. Its two gaps alone don't show whether spin–orbit coupling has inverted the bands.", "Without spin–orbit coupling, the gap in r²SCAN of a compound of Pb, Bi or Po can be far wider than the real one, as it is in PbTe and Bi₂Te₃.", "With spin–orbit coupling a gap in r²SCAN is usually too narrow, unless the bands are inverted, so it needn't be nearer the real one than the gap without.", "r²SCAN can choose the wrong magnetic order, or give one to a crystal that really has none."], "caution": "Some of these results are doubtful; see the notes after them.", "values": {"formation_energy_eV_per_atom": -2.198, "energy_above_hull_meV_per_atom": 41, "cohesive_energy_eV_per_atom": 5.41, "band_gap_eV": 0.43, "density_g_per_cm3": 6.14, "volume_Å3_per_atom": 12.5, "magnetic_order": "antiferromagnetic", "kind_of_order_is_decided_in_this_method": true, "net_moment_μB_per_formula_unit": 0.0, "formation_energy_with_spin_orbit_eV_per_atom": -2.171, "band_gap_with_spin_orbit_eV": 0.1, "dimensions_of_bonding": 3, "is_polar": false, "nearest_neighbours_Å": {"Mo–O": 1.76, "Li–O": 2.19, "Po–O": 2.31, "Cm–O": 2.4}, "neighbours": {"Li": "8 O (4 at 2.19 to 2.27 and 4 at 2.59 to 2.69 Å) [LiO₈ triangular dodecahedron]", "Cm": "8 O (4 at 2.40 and 4 at 2.46 Å) [CmO₈ triangular dodecahedron]", "Mo1": "4 O at 1.84 Å [MoO₄ tetrahedron, angles 105 to 119°]", "Mo2 and Mo3": "4 O at 1.76 to 1.81 Å [MoO₄ tetrahedron, angles 106 to 117°]", "Po": "8 O (4 at 2.31 and 4 at 2.37 Å) [PoO₈ triangular dodecahedron]", "O1 and O4": "1 Mo at 1.76 to 1.78 Å, 1 Cm at 2.40 to 2.46 Å and 1 Li at 2.59 to 2.69 Å", "O2 and O3": "1 Mo at 1.81 to 1.84 Å, 1 Li at 2.19 to 2.27 Å and 1 Po at 2.31 to 2.37 Å"}, "shortest_distances_of_other_pairs_Å": {"Li–Mo": 3.57, "Li–Po": 3.57, "Cm–Mo": 3.65, "Mo–Po": 3.65, "Mo–Mo": 3.76}, "lowest_mixture_of_other_formulas": [{"formula": "Cm2Mo3O12", "space_group": "C2/c", "share_of_atoms": 0.354, "formation_energy_eV_per_atom": -2.65, "structure_is_by_analogy": true}, {"formula": "Li2MoO4", "space_group": "R-3", "share_of_atoms": 0.292, "formation_energy_eV_per_atom": -2.323, "structure_is_from": "the Materials Project"}, {"formula": "Mo4O11", "space_group": "P2_1/c", "share_of_atoms": 0.234, "formation_energy_eV_per_atom": -2.113, "structure_is_from": "OQMD"}, {"formula": "PoO2", "space_group": "Pbca", "share_of_atoms": 0.117, "formation_energy_eV_per_atom": -1.09, "structure_is_by_analogy": true}, {"formula": "Po", "space_group": "P3_221", "share_of_atoms": 0.003, "formation_energy_eV_per_atom": -0.033, "lies_below_the_elements_reference": true, "structure_is_by_analogy": true}], "energy_above_that_mixture_meV_per_atom": 41}, "structure": {"cell": {"a": 5.164, "c": 11.251}, "sites": [["Li", "2g", 0, 0.5, 0.2805], ["Cm", "1a", 0, 0, 0], ["Mo", "1b", 0, 0, 0.5], ["Mo", "1c", 0.5, 0.5, 0], ["Mo", "2g", 0, 0.5, 0.7432], ["Po", "1d", 0.5, 0.5, 0.5], ["O", "4h", 0.1508, 0.2636, 0.8319], ["O", "4h", 0.174, 0.7481, 0.417], ["O", "4h", 0.2474, 0.6657, 0.6587], ["O", "4h", 0.2533, 0.3453, 0.0838]], "relaxed_in": "r²SCAN", "before_relaxation": {"source": "a guess, made by putting other elements into another crystal's structure, with its cell estimated from like compounds, by learned potentials and a fit to DFT's volumes", "space_group": "P-4", "cell": {"a": 5.21, "c": 11.268}, "sites": [["Li", "2g", 0, 0.5, 0.2207], ["Cm", "1a", 0, 0, 0], ["Mo", "1b", 0, 0, 0.5], ["Mo", "1c", 0.5, 0.5, 0], ["Mo", "2g", 0, 0.5, 0.751], ["Po", "1d", 0.5, 0.5, 0.5], ["O", "4h", 0.1467, 0.2595, 0.8397], ["O", "4h", 0.1566, 0.7591, 0.4166], ["O", "4h", 0.2416, 0.6478, 0.6659], ["O", "4h", 0.2502, 0.3544, 0.083]]}}, "notes_on_the_results": {"notes": ["The crystal's relaxation moved far from the starting structure.", "Through its 8 O, Li shares edges with 2 Cm and 2 Po, and corners with 8 Mo. Through its 8 O, Cm shares edges with 4 Li, and corners with 8 Mo. Through its 4 O, Mo1 shares corners with 4 Li and 4 Po. Through its 4 O, Mo2 shares corners with 4 Li and 4 Cm. Through its 4 O, Mo3 shares corners with 4 Li, 2 Cm and 2 Po. Through its 8 O, Po shares edges with 4 Li, and corners with 8 Mo.", "The formation energy is relative to bcc Li, antiferromagnetic distorted double hcp Cm, bcc Mo, simple cubic Po and O₂ molecules.", "The PoO₂ in the mixture lies 73 meV per atom below a measured form, which is in space group Fm-3m (COD 1534201).", "Polonium and curium have no stable isotopes, so this crystal is radioactive.", "Whether the band gap is direct is left open, since the calculated cell, of 48 atoms, is nearly 4 copies of a smaller one, whose bands it folds together."]}, "run_times": {"relaxation_and_ground_state": ["r²SCAN single point (24 atoms, 36 k-points, spin-polarised): 70 s on 4 vCPUs (Intel Xeon).", "r²SCAN single point, 17 runs (spin-polarised): from 13 s (24 atoms, 100 k-points, light settings) to 5.3 min (48 atoms, 192 k-points) on 16 vCPUs, summing to 20 min.", "r²SCAN relaxation (24 atoms, 128 k-points, spin-polarised, 19 steps): 14 min on 16 vCPUs (Intel Xeon).", "r²SCAN single point with band energies, 3 runs (48 atoms, spin-polarised): from 60 s (24 k-points, bands at 14 k-points) to 21 min (192 k-points, bands at 90 k-points) on 16 vCPUs, summing to 37 min.", "r²SCAN+SOC single point with band energies (48 atoms, 24 k-points, bands at 14 k-points): 14 min on 16 vCPUs (AMD EPYC).", "Together these used 23 vCPU-hours."]}}